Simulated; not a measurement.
{"subject": "A step of wet etching: the Si–N bond of Si(NH₂)₂(OH)–NHSiH₃, attacked in water by water, helped by F⁻, with 3 further water molecules", "context": "The cluster is a free molecule that stands for one site of silicon nitride, with no lattice to hold it. The etchant is met in ammonium fluoride. Clusters and etchants are crossed systematically, so this needn't be a workable etch, and one step's rate isn't a film's etch rate.", "cluster_smiles": "N[Si:1](N)(O)[NH:2][SiH3]", "etchant_smiles": "[OH2:3].[F-]", "numbered_atoms": "1 is the centre, 2 leaves it, and 3 or an atom like it attacks. Protons on N, O, S and halogens are free to move, so the names are of the starting forms.", "total_charge": -1, "method": {"search": "A learned potential (OrbMol-v2), with a correction for the solvent that we fitted to DFT, searched at random for the complexes, intermediates and saddles, with protons passing directly or by way of the other molecules. It kept only paths on which the named etchant breaks the named bond, though a water may bind the centre too, and which leave the cluster's other bonds whole. So an attack by another of the molecules, on another bond or on a capping group may be faster. Most of that search ran on a quicker network that we taught to copy the potential, which then refined the lowest. All structures are closed shells, so no path by way of radicals, or of the solid's own electrons and holes, was searched.", "structures_and_vibrations": "B3LYP-D4 in PySCF, in a C-PCM continuum of water with SMD's radii (but at least 2 Å for metals), then converged the lowest candidates, followed each saddle downhill to both its ends by relaxations in short steps, and gave the vibrations, by differences of its forces. Its basis is def2-SVP on H to F, and def2-TZVP on heavier atoms without the main groups' f functions, with diffuse functions on N, chalcogens and halogens. Every structure, vibration and energy here is from DFT or beyond. ", "energies": "Final energies are single points by PySCF, in the def2-TZVPD basis with density fitting, in SMD's continuum of water at 25 °C, with SMD18's radii for Br and I and at least 2 Å for each metal. Elements past Kr have def2's scalar-relativistic core potentials, and there is no other relativity, no spin–orbit coupling and no counterpoise correction. The second continuum is C-PCM, with 1.2 times the van der Waals radii (1.32 Å for H, and at least 2.4 Å for metals) and no surface tensions. The values in a vacuum are on the same structures. There most ions with two or more negative charges don't bind their last electrons, which only the basis holds in. CCSD(T) is a composite estimate of its basis limit in a vacuum, with ωB97M-V's solvation energy added: Hartree–Fock in quadruple zeta, MP2's correlation extrapolated from triple and quadruple zeta (both by PySCF), and Psi4's DLPNO-CCSD(T) less its local MP2 in triple zeta, with its normal cut-offs, but for a tight one on pairs and looser ones on triples. The bases are jun-cc-pV(n+d)Z for H, B to F and Al to Cl, cc-pwCVnZ for the d block, and aug-cc-pwCVnZ less its highest diffuse shell for the heavier p block, with core potentials from Cu on. The d block's outer cores and the heavier p block's d shells are correlated, and other cores are frozen. On 14 small reactions of ours, the local approximation was 0.014 eV (0.6% of their mean size) from canonical CCSD(T) on average, and at most 0.04 eV (3%), and bound every complex a little too weakly.", "charges_and_bond_orders": "Charges, Wiberg's bond orders (both in intrinsic atomic orbitals) and frontier levels are ωB97M-V's in SMD. Atoms are numbered by their lines in that point's own structure, and angles are in degrees.", "free_energies": "A free energy adds to each method's energy the zero-point and thermal terms of a rigid rotor and harmonic oscillator, with Grimme's free-rotor entropy for soft modes, at 1 mol/L. Each state is the lowest arrangement that was found for it, with no symmetry number or entropy of conformers, so values are for one bond. Changes of conformer and of hydrogen bonds, the moves of protons away from an intermediate's centre or within the reactants' and products' complexes, and a metal's uptake of water are all taken to be fast.", "barriers_and_rates": "The barrier is the largest rise in free energy along the path, from the separate reactants, their complex, or any intermediate that is reached before that rise's top. B3LYP-D4, with estimated thermal terms, judges which minima off the path are so reached. But where such a minimum seemed deep enough to raise the barrier, and its way in lay within about 30 kJ/mol of that top, ωB97M-V at 25 °C settles it for all methods. Every method's barrier is along the path that is lowest by ωB97M-V, which needn't be its own lowest. Rates are Eyring's, with no tunnelling or recrossing. The continuum is that of pure water at 25 °C at every temperature, which is a rough stand-in for a hot or concentrated bath, and its own entropy is counted in the energy. Bringing molecules together costs a gas's entropy here, so a barrier from the separate reactants probably grows too fast with temperature, by roughly 15 kJ/mol in 100 K, and these rates give no reliable activation energy."}, "known_errors": "These calculations missed their check against measurements, in every method. On 31 measured rates of molecules in water, ωB97M-V's barriers are 13 kJ/mol (17%) off on average, which is over a hundredfold in rate. It orders 49 of 53 clearly different pairs of molecules' rates rightly, but its differences are about as far off as the measured ones are large. Against 19 etch rates of Si, Ge and their compounds, each taken as one site's barrier, it's 27 kJ/mol (30%) off, and orders only 16 of 21 clear pairs rightly, so it doesn't predict selectivities. Its 22 activation energies are 30 kJ/mol (51%) too low on average. No molecule tested an oxidation, fluoride's attack on Si, or any bond of Si or Ge but Si–O, and nothing tested HfO₂, ZrO₂, a low-k film or any III–V compound but AlN. For Si–N bonds, ωB97M-V's barriers are 38 kJ/mol (40%) too low on average against six etch rates of silicon nitride, and they wrongly make it faster than silica in dilute HF. Water's own path also runs in such a bath, so a barrier above water's doesn't mean that this etchant slows the step. In our own tests, three new searches in place of the one, with an earlier and less thorough way of following them up, moved 102 barriers by 4 kJ/mol (6%) on average, 13 of them by over 10, and by at most 26. Converging and vibrating the structures again in a triple-zeta basis on every atom moved 21 smaller cases' barriers by 1.2 kJ/mol (1.4%) on average, and by at most 4. The forces leave out the grid's response. Adding it, on a finer grid, moved 34 structures' free energies by 0.3 kJ/mol on average (0.4% of a typical barrier), and by at most 3.", "separate_reactants": {"about": "The zero of every level is the cluster alone at 1 mol/L, and the etchant together with its waters at 1 mol/L, each in the continuum. The etchant's waters are arranged as in a further search, for forms with fewer hydrogen bonds, whose softer vibrations lower the free energy. ", "cluster": {"centre": "Si2", "centre's_charge": 1.8, "centre's_neighbours": [{"atoms": "Si2–N5", "group": "NH(Si), which leaves", "length_ang": 1.723, "bond_order": 0.75, "charge": -1.21, "hydrogen_bonds_accepted": 0}, {"atoms": "Si2–N1", "group": "NH₂", "length_ang": 1.705, "bond_order": 0.84, "charge": -1.05, "hydrogen_bonds_accepted": 0, "angle_from_the_leaving_atom": 107}, {"atoms": "Si2–N3", "group": "NH₂", "length_ang": 1.713, "bond_order": 0.81, "charge": -1.06, "hydrogen_bonds_accepted": 0, "angle_from_the_leaving_atom": 121}, {"atoms": "Si2–O4", "group": "OH", "length_ang": 1.667, "bond_order": 0.7, "charge": -0.92, "hydrogen_bonds_accepted": 0, "angle_from_the_leaving_atom": 100}], "highest_filled_eV": -9.376, "lowest_empty_eV": 0.776}, "etchant_with_its_waters": {"molecules": "F⁻ + 4 H₂O", "highest_filled_eV": -11.175, "imaginary_modes_counted_as_real_per_cm": ["52i", "10i"]}}, "mechanism": "associative: the centre takes a new group, and the bond breaks afterwards", "lowest_path_found": [{"point": "the reactants' complex", "molecules": "Si₂H₉N₃O + F⁻ + 4 H₂O", "free_energy_at_25_C_kJ_per_mol": {"ωB97M-V": 32.2, "PBE0-D3(BJ)": 26.0, "r²SCAN-D4": 22.4, "LC-ωPBE-D3(BJ)": 35.5, "ωB97M-V in C-PCM": 33.0}, "energy_without_thermal_terms_by_ωB97M-V_kJ_per_mol": -54.3, "centre": "Si2", "centre's_charge": 1.8, "centre's_neighbours": [{"atoms": "Si2–N5", "group": "NH(Si), which leaves", "length_ang": 1.719, "bond_order": 0.77, "charge": -1.2, "hydrogen_bonds_accepted": 0}, {"atoms": "Si2–N1", "group": "NH₂", "length_ang": 1.723, "bond_order": 0.79, "charge": -1.03, "hydrogen_bonds_accepted": 1, "angle_from_the_leaving_atom": 111}, {"atoms": "Si2–N3", "group": "NH₂", "length_ang": 1.729, "bond_order": 0.77, "charge": -1.03, "hydrogen_bonds_accepted": 1, "angle_from_the_leaving_atom": 118}, {"atoms": "Si2–O4", "group": "OH", "length_ang": 1.648, "bond_order": 0.74, "charge": -0.91, "hydrogen_bonds_accepted": 1, "angle_from_the_leaving_atom": 101}]}, {"point": "saddle 1", "what": "Between the two ends of its descents, Si2–O9 forms.", "unstable_mode_per_cm": "136i", "that_mode_mostly_changes": ["Si2–O9"], "free_energy_at_25_C_kJ_per_mol": {"ωB97M-V": 93.1, "PBE0-D3(BJ)": 92.3, "r²SCAN-D4": 81.7, "LC-ωPBE-D3(BJ)": 95.9, "ωB97M-V in C-PCM": 92.8}, "energy_without_thermal_terms_by_ωB97M-V_kJ_per_mol": 0.0, "centre": "Si2", "centre's_charge": 1.74, "centre's_neighbours": [{"atoms": "Si2–N5", "group": "NH(Si), which leaves", "length_ang": 1.73, "bond_order": 0.75, "charge": -1.19, "hydrogen_bonds_accepted": 0}, {"atoms": "Si2–N1", "group": "NH₃", "length_ang": 1.926, "bond_order": 0.47, "charge": -0.76, "hydrogen_bonds_accepted": 0, "angle_from_the_leaving_atom": 95}, {"atoms": "Si2–N3", "group": "NH₂", "length_ang": 1.721, "bond_order": 0.81, "charge": -1.06, "hydrogen_bonds_accepted": 0, "angle_from_the_leaving_atom": 117}, {"atoms": "Si2–O4", "group": "O", "length_ang": 1.599, "bond_order": 0.92, "charge": -1.04, "hydrogen_bonds_accepted": 3, "angle_from_the_leaving_atom": 118}, {"atoms": "Si2–O9", "group": "OH₂", "length_ang": 2.4, "bond_order": 0.17, "charge": -0.77, "hydrogen_bonds_accepted": 0, "angle_from_the_leaving_atom": 82}], "other_imaginary_modes_counted_as_real_per_cm": ["56i"]}, {"point": "intermediate 1", "what": "an adduct", "molecules": "Si₂H₁₁N₃O₂ + F⁻ + 3 H₂O", "free_energy_at_25_C_kJ_per_mol": {"ωB97M-V": 79.3, "PBE0-D3(BJ)": 75.0, "r²SCAN-D4": 63.3, "LC-ωPBE-D3(BJ)": 78.7, "ωB97M-V in C-PCM": 77.4}, "energy_without_thermal_terms_by_ωB97M-V_kJ_per_mol": -10.9, "centre": "Si2", "centre's_charge": 1.72, "centre's_neighbours": [{"atoms": "Si2–N5", "group": "NH(Si), which leaves", "length_ang": 1.747, "bond_order": 0.73, "charge": -1.19, "hydrogen_bonds_accepted": 0}, {"atoms": "Si2–N1", "group": "NH₃", "length_ang": 2.006, "bond_order": 0.41, "charge": -0.76, "hydrogen_bonds_accepted": 0, "angle_from_the_leaving_atom": 90}, {"atoms": "Si2–N3", "group": "NH₂", "length_ang": 1.733, "bond_order": 0.79, "charge": -1.05, "hydrogen_bonds_accepted": 0, "angle_from_the_leaving_atom": 119}, {"atoms": "Si2–O4", "group": "O", "length_ang": 1.62, "bond_order": 0.86, "charge": -1.04, "hydrogen_bonds_accepted": 3, "angle_from_the_leaving_atom": 118}, {"atoms": "Si2–O9", "group": "OH₂", "length_ang": 1.962, "bond_order": 0.37, "charge": -0.73, "hydrogen_bonds_accepted": 0, "angle_from_the_leaving_atom": 87}], "imaginary_modes_counted_as_real_per_cm": ["48i"]}, {"point": "saddle 2", "what": "Between the two ends of its descents, H23 moves from O10 to O9 and H25 moves from O4 to O10.", "unstable_mode_per_cm": "865i", "that_mode_mostly_changes": ["O9–H23", "O10–H23"], "free_energy_at_25_C_kJ_per_mol": {"ωB97M-V": 81.5, "PBE0-D3(BJ)": 72.3, "r²SCAN-D4": 59.9, "LC-ωPBE-D3(BJ)": 78.0, "ωB97M-V in C-PCM": 77.4}, "energy_without_thermal_terms_by_ωB97M-V_kJ_per_mol": 1.2, "centre": "Si2", "centre's_charge": 1.74, "centre's_neighbours": [{"atoms": "Si2–N5", "group": "NH(Si), which leaves", "length_ang": 1.746, "bond_order": 0.72, "charge": -1.19, "hydrogen_bonds_accepted": 0}, {"atoms": "Si2–N1", "group": "NH₃", "length_ang": 2.003, "bond_order": 0.41, "charge": -0.76, "hydrogen_bonds_accepted": 0, "angle_from_the_leaving_atom": 90}, {"atoms": "Si2–N3", "group": "NH₂", "length_ang": 1.724, "bond_order": 0.81, "charge": -1.05, "hydrogen_bonds_accepted": 0, "angle_from_the_leaving_atom": 122}, {"atoms": "Si2–O4", "group": "OH₂", "length_ang": 1.899, "bond_order": 0.41, "charge": -0.74, "hydrogen_bonds_accepted": 0, "angle_from_the_leaving_atom": 88}, {"atoms": "Si2–O9", "group": "O", "length_ang": 1.641, "bond_order": 0.79, "charge": -1.02, "hydrogen_bonds_accepted": 2, "angle_from_the_leaving_atom": 117}], "other_changing_bonds": [{"atoms": "O9–H23", "length_ang": 1.226, "bond_order": 0.41}, {"atoms": "O10–H23", "length_ang": 1.199, "bond_order": 0.44}, {"atoms": "O10–H25", "length_ang": 1.689, "bond_order": 0.13}]}, {"point": "intermediate 2", "what": "an adduct", "molecules": "Si₂H₁₁N₃O₂ + F⁻ + 3 H₂O", "free_energy_at_25_C_kJ_per_mol": {"ωB97M-V": 19.3, "PBE0-D3(BJ)": 18.0, "r²SCAN-D4": 9.8, "LC-ωPBE-D3(BJ)": 22.0, "ωB97M-V in C-PCM": 22.5}, "energy_without_thermal_terms_by_ωB97M-V_kJ_per_mol": -75.4, "centre": "Si2", "centre's_charge": 1.76, "centre's_neighbours": [{"atoms": "Si2–N5", "group": "NH(Si), which leaves", "length_ang": 1.747, "bond_order": 0.73, "charge": -1.19, "hydrogen_bonds_accepted": 0}, {"atoms": "Si2–N1", "group": "NH₃", "length_ang": 2.073, "bond_order": 0.38, "charge": -0.77, "hydrogen_bonds_accepted": 0, "angle_from_the_leaving_atom": 87}, {"atoms": "Si2–N3", "group": "NH₂", "length_ang": 1.754, "bond_order": 0.73, "charge": -1.01, "hydrogen_bonds_accepted": 1, "angle_from_the_leaving_atom": 122}, {"atoms": "Si2–O4", "group": "OH", "length_ang": 1.678, "bond_order": 0.71, "charge": -0.94, "hydrogen_bonds_accepted": 0, "angle_from_the_leaving_atom": 118}, {"atoms": "Si2–O9", "group": "OH", "length_ang": 1.745, "bond_order": 0.57, "charge": -0.94, "hydrogen_bonds_accepted": 0, "angle_from_the_leaving_atom": 93}]}, {"point": "saddle 3", "what": "Between the two ends of its descents, H26 moves from O7 to N5.", "unstable_mode_per_cm": "967i", "that_mode_mostly_changes": ["O7–H26", "N5–H26"], "free_energy_at_25_C_kJ_per_mol": {"ωB97M-V": 73.1, "PBE0-D3(BJ)": 63.8, "r²SCAN-D4": 49.8, "LC-ωPBE-D3(BJ)": 70.3, "ωB97M-V in C-PCM": 74.6}, "energy_without_thermal_terms_by_ωB97M-V_kJ_per_mol": -20.2, "note": "By ωB97M-V, with the thermal terms, it lies under a neighbouring minimum, and so is no barrier from that side.", "centre": "Si2", "centre's_charge": 1.77, "centre's_neighbours": [{"atoms": "Si2–N5", "group": "NH₂(Si), which leaves", "length_ang": 1.91, "bond_order": 0.51, "charge": -1.04, "hydrogen_bonds_accepted": 0}, {"atoms": "Si2–N1", "group": "NH₂", "length_ang": 1.728, "bond_order": 0.8, "charge": -1.04, "hydrogen_bonds_accepted": 0, "angle_from_the_leaving_atom": 94}, {"atoms": "Si2–N3", "group": "NH₃", "length_ang": 2.018, "bond_order": 0.39, "charge": -0.76, "hydrogen_bonds_accepted": 0, "angle_from_the_leaving_atom": 178}, {"atoms": "Si2–O4", "group": "OH", "length_ang": 1.668, "bond_order": 0.72, "charge": -0.97, "hydrogen_bonds_accepted": 0, "angle_from_the_leaving_atom": 93}, {"atoms": "Si2–O9", "group": "OH", "length_ang": 1.672, "bond_order": 0.71, "charge": -0.94, "hydrogen_bonds_accepted": 0, "angle_from_the_leaving_atom": 95}], "other_changing_bonds": [{"atoms": "N5–H26", "length_ang": 1.243, "bond_order": 0.48}, {"atoms": "O7–H26", "length_ang": 1.288, "bond_order": 0.37}]}, {"point": "intermediate 3", "what": "an adduct", "molecules": "Si₂H₁₂N₃O₂⁺ + OH⁻ + F⁻ + 2 H₂O", "free_energy_at_25_C_kJ_per_mol": {"ωB97M-V": 74.0, "PBE0-D3(BJ)": 66.7, "r²SCAN-D4": 54.7, "LC-ωPBE-D3(BJ)": 72.8, "ωB97M-V in C-PCM": 74.8}, "energy_without_thermal_terms_by_ωB97M-V_kJ_per_mol": -29.7, "centre": "Si2", "centre's_charge": 1.77, "centre's_neighbours": [{"atoms": "Si2–N5", "group": "NH₂(Si), which leaves", "length_ang": 1.994, "bond_order": 0.44, "charge": -0.97, "hydrogen_bonds_accepted": 0}, {"atoms": "Si2–N1", "group": "NH₂", "length_ang": 1.722, "bond_order": 0.81, "charge": -1.04, "hydrogen_bonds_accepted": 0, "angle_from_the_leaving_atom": 92}, {"atoms": "Si2–N3", "group": "NH₃", "length_ang": 1.982, "bond_order": 0.42, "charge": -0.76, "hydrogen_bonds_accepted": 0, "angle_from_the_leaving_atom": 178}, {"atoms": "Si2–O4", "group": "OH", "length_ang": 1.659, "bond_order": 0.74, "charge": -0.97, "hydrogen_bonds_accepted": 0, "angle_from_the_leaving_atom": 91}, {"atoms": "Si2–O9", "group": "OH", "length_ang": 1.665, "bond_order": 0.71, "charge": -0.93, "hydrogen_bonds_accepted": 1, "angle_from_the_leaving_atom": 92}]}, {"point": "saddle 4", "what": "Between the two ends of its descents, H21 moves from O4 to O7.", "unstable_mode_per_cm": "837i", "that_mode_mostly_changes": ["O7–H21", "O4–H21"], "free_energy_at_25_C_kJ_per_mol": {"ωB97M-V": 70.6, "PBE0-D3(BJ)": 63.4, "r²SCAN-D4": 49.0, "LC-ωPBE-D3(BJ)": 69.6, "ωB97M-V in C-PCM": 74.1}, "energy_without_thermal_terms_by_ωB97M-V_kJ_per_mol": -23.9, "note": "By ωB97M-V, with the thermal terms, it lies under a neighbouring minimum, and so is no barrier from that side.", "centre": "Si2", "centre's_charge": 1.76, "centre's_neighbours": [{"atoms": "Si2–N5", "group": "NH₂(Si), which leaves", "length_ang": 2.058, "bond_order": 0.39, "charge": -0.95, "hydrogen_bonds_accepted": 0}, {"atoms": "Si2–N1", "group": "NH₂", "length_ang": 1.728, "bond_order": 0.79, "charge": -1.04, "hydrogen_bonds_accepted": 0, "angle_from_the_leaving_atom": 90}, {"atoms": "Si2–N3", "group": "NH₃", "length_ang": 1.985, "bond_order": 0.42, "charge": -0.76, "hydrogen_bonds_accepted": 0, "angle_from_the_leaving_atom": 179}, {"atoms": "Si2–O4", "group": "OH", "length_ang": 1.625, "bond_order": 0.84, "charge": -1.06, "hydrogen_bonds_accepted": 0, "angle_from_the_leaving_atom": 90}, {"atoms": "Si2–O9", "group": "OH", "length_ang": 1.67, "bond_order": 0.7, "charge": -0.94, "hydrogen_bonds_accepted": 1, "angle_from_the_leaving_atom": 91}], "other_changing_bonds": [{"atoms": "O4–H21", "length_ang": 1.189, "bond_order": 0.45}, {"atoms": "O7–H21", "length_ang": 1.236, "bond_order": 0.41}]}, {"point": "intermediate 4", "what": "an adduct", "molecules": "Si₂H₁₁N₃O₂ + F⁻ + 3 H₂O", "free_energy_at_25_C_kJ_per_mol": {"ωB97M-V": 41.0, "PBE0-D3(BJ)": 38.5, "r²SCAN-D4": 28.0, "LC-ωPBE-D3(BJ)": 40.4, "ωB97M-V in C-PCM": 49.1}, "energy_without_thermal_terms_by_ωB97M-V_kJ_per_mol": -45.3, "centre": "Si2", "centre's_charge": 1.75, "centre's_neighbours": [{"atoms": "Si2–N5", "group": "NH₂(Si), which leaves", "length_ang": 2.068, "bond_order": 0.37, "charge": -0.95, "hydrogen_bonds_accepted": 0}, {"atoms": "Si2–N1", "group": "NH₂", "length_ang": 1.729, "bond_order": 0.8, "charge": -1.05, "hydrogen_bonds_accepted": 0, "angle_from_the_leaving_atom": 89}, {"atoms": "Si2–N3", "group": "NH₃", "length_ang": 1.998, "bond_order": 0.4, "charge": -0.76, "hydrogen_bonds_accepted": 0, "angle_from_the_leaving_atom": 175}, {"atoms": "Si2–O4", "group": "OH", "length_ang": 1.678, "bond_order": 0.69, "charge": -0.96, "hydrogen_bonds_accepted": 0, "angle_from_the_leaving_atom": 90}, {"atoms": "Si2–O9", "group": "O", "length_ang": 1.607, "bond_order": 0.88, "charge": -1.09, "hydrogen_bonds_accepted": 2, "angle_from_the_leaving_atom": 91}], "imaginary_modes_counted_as_real_per_cm": ["8i"]}, {"point": "saddle 5", "what": "Between the two ends of its descents, Si2–N5 breaks.", "unstable_mode_per_cm": "161i", "that_mode_mostly_changes": ["Si2–N5"], "free_energy_at_25_C_kJ_per_mol": {"ωB97M-V": 60.1, "PBE0-D3(BJ)": 57.1, "r²SCAN-D4": 46.1, "LC-ωPBE-D3(BJ)": 62.9, "ωB97M-V in C-PCM": 61.6}, "energy_without_thermal_terms_by_ωB97M-V_kJ_per_mol": -37.2, "centre": "Si2", "centre's_charge": 1.76, "centre's_neighbours": [{"atoms": "Si2–N5", "group": "NH₂(Si), which leaves", "length_ang": 2.397, "bond_order": 0.21, "charge": -0.99, "hydrogen_bonds_accepted": 0}, {"atoms": "Si2–N1", "group": "NH₂", "length_ang": 1.725, "bond_order": 0.8, "charge": -1.05, "hydrogen_bonds_accepted": 0, "angle_from_the_leaving_atom": 84}, {"atoms": "Si2–N3", "group": "NH₃", "length_ang": 1.929, "bond_order": 0.46, "charge": -0.77, "hydrogen_bonds_accepted": 0, "angle_from_the_leaving_atom": 173}, {"atoms": "Si2–O4", "group": "OH", "length_ang": 1.656, "bond_order": 0.74, "charge": -0.96, "hydrogen_bonds_accepted": 0, "angle_from_the_leaving_atom": 85}, {"atoms": "Si2–O9", "group": "O", "length_ang": 1.596, "bond_order": 0.92, "charge": -1.08, "hydrogen_bonds_accepted": 2, "angle_from_the_leaving_atom": 88}]}, {"point": "the products' complex", "molecules": "SiH₆N₂O₂ + SiH₅N + F⁻ + 3 H₂O", "free_energy_at_25_C_kJ_per_mol": {"ωB97M-V": 8.5, "PBE0-D3(BJ)": 2.1, "r²SCAN-D4": -3.6, "LC-ωPBE-D3(BJ)": 12.9, "ωB97M-V in C-PCM": 5.8}, "energy_without_thermal_terms_by_ωB97M-V_kJ_per_mol": -76.7, "centre": "Si2", "centre's_charge": 1.83, "centre's_neighbours": [{"atoms": "Si2–N5", "group": "NH₂(Si), which leaves", "length_ang": 3.749, "bond_order": 0, "charge": -1.01, "hydrogen_bonds_accepted": 1}, {"atoms": "Si2–N1", "group": "NH₂", "length_ang": 1.708, "bond_order": 0.82, "charge": -1.06, "hydrogen_bonds_accepted": 0}, {"atoms": "Si2–N3", "group": "NH₂", "length_ang": 1.727, "bond_order": 0.76, "charge": -1.03, "hydrogen_bonds_accepted": 1}, {"atoms": "Si2–O4", "group": "OH", "length_ang": 1.645, "bond_order": 0.76, "charge": -0.94, "hydrogen_bonds_accepted": 0}, {"atoms": "Si2–O9", "group": "OH", "length_ang": 1.647, "bond_order": 0.73, "charge": -0.93, "hydrogen_bonds_accepted": 1}]}], "barrier": {"at_25_C_kJ_per_mol": {"ωB97M-V": 93.1, "PBE0-D3(BJ)": 92.3, "r²SCAN-D4": 81.7, "LC-ωPBE-D3(BJ)": 95.9, "ωB97M-V in C-PCM": 92.8}, "range_over_the_methods_kJ_per_mol": 14.2, "that_range_as_percent_of_ωB97M-V's_barrier": 15, "by_ωB97M-V_it_runs": "from the separate reactants to saddle 1", "its_parts_by_ωB97M-V_kJ_per_mol": {"energy_in_a_vacuum": 64.3, "the_continuum": -64.4, "zero_point_energy": 24.2, "thermal_enthalpy": -9.2, "minus_T_times_entropy": 78.0}, "the_same_rise_by_the_structures'_B3LYP-D4_kJ_per_mol": 91.3}, "rates": [{"celsius": 25, "barrier_by_ωB97M-V_kJ_per_mol": 93.1, "log10_of_the_rate_per_second_with_1_mol_per_L_of_etchant": {"ωB97M-V": -3.5, "PBE0-D3(BJ)": -3.4, "r²SCAN-D4": -1.5, "LC-ωPBE-D3(BJ)": -4.0, "ωB97M-V in C-PCM": -3.5}, "log10_of_the_dilute_rate_constant_from_the_separate_reactants_by_ωB97M-V_L_per_mol_s": -3.5}, {"celsius": 80, "barrier_by_ωB97M-V_kJ_per_mol": 106.9, "log10_of_the_rate_per_second_with_1_mol_per_L_of_etchant": {"ωB97M-V": -2.9, "PBE0-D3(BJ)": -2.8, "r²SCAN-D4": -1.3, "LC-ωPBE-D3(BJ)": -3.4, "ωB97M-V in C-PCM": -2.9}}], "net_reaction": {"about": "That bond's reaction with the neutral reagent, between separate molecules in the continuum with no explicit water, each at 1 mol/L but for water, which is pure. Against eight measured equilibria, ωB97M-V's net reactions are 28 kJ/mol (109%) too favourable for the four in which HF replaces a borate's OH, and 6 (47%) off on average for the rest.", "smiles": "N[Si](N)(O)N[SiH3] + O >> N[SiH3] + N[Si](N)(O)O", "free_energy_at_25_C_kJ_per_mol": {"ωB97M-V": -39.7, "PBE0-D3(BJ)": -37.1, "r²SCAN-D4": -42.0, "LC-ωPBE-D3(BJ)": -36.2, "CCSD(T)": -38.1, "ωB97M-V in C-PCM": -42.7}, "energy_without_thermal_terms_by_ωB97M-V_kJ_per_mol": -24.9}, "other_saddles_or_held_points": {"about": "These are the structures' own B3LYP-D4 energies, with no thermal terms, above the reactants' complex. None is on the paths above.", "list": [{"between": ["an adduct", "an adduct"], "is_a_saddle": true, "energy_kJ_per_mol": 15.2, "changing_bonds_ang": ["O–H 1.19", "O–H 1.23"]}, {"between": ["an adduct", "an adduct"], "is_a_saddle": true, "energy_kJ_per_mol": 42.6, "changing_bonds_ang": ["N–H 1.25", "O–H 1.26"]}, {"between": ["intermediate 2", "an adduct"], "is_a_saddle": true, "energy_kJ_per_mol": 45.6, "changing_bonds_ang": ["N–H 1.29", "O–H 1.22", "O–H 1.73"]}, {"between": ["the products' complex", "an adduct"], "is_a_saddle": true, "energy_kJ_per_mol": 47.2, "changing_bonds_ang": ["Si–N 2.48"]}, {"between": ["an adduct", "an adduct"], "is_a_saddle": true, "energy_kJ_per_mol": 52.5, "changing_bonds_ang": ["N–H 1.28", "O–H 1.24"]}, {"between": ["intermediate 4", "intermediate 2"], "is_a_saddle": true, "energy_kJ_per_mol": 54.4, "changing_bonds_ang": ["N–H 1.21", "O–H 1.32"]}, {"between": ["an adduct", "an adduct"], "is_a_saddle": true, "energy_kJ_per_mol": 57.5, "changing_bonds_ang": ["Si–O 2.59"]}, {"between": ["intermediate 2", "an adduct"], "is_a_saddle": true, "energy_kJ_per_mol": 61.4, "changing_bonds_ang": ["O–H 1.29", "F–H 1.07", "O–H 1.17", "O–H 1.26", "O–H 1.72"]}, {"between": ["the reactants' complex", "a side reaction's product"], "is_a_saddle": true, "energy_kJ_per_mol": 78.9, "changing_bonds_ang": ["N–Si 2.11", "Si–O 1.85", "O–H 1.11", "O–H 1.11", "F–H 1.26", "O–H 1.33"]}, {"between": ["the reactants' complex", "intermediate 2"], "is_a_saddle": true, "energy_kJ_per_mol": 80.8, "changing_bonds_ang": ["Si–O 1.90", "O–H 1.03", "O–H 1.21", "O–H 1.21"]}, {"between": ["intermediate 1", "an adduct"], "is_a_saddle": true, "energy_kJ_per_mol": 81.6, "changing_bonds_ang": ["O–H 1.16", "O–H 1.14", "F–H 1.22", "O–H 1.26"]}]}, "starts_in_the_search": 9061, "series": ["Si–NHSiH₃, with NH₂ or OH on the centre, in which what changes is the number of OH groups on the centre", "Si(NH₂)₂(OH)–NHSiH₃ with each etchant"], "structures_ang": {"the separate cluster": ["N -0.468 0.579 2.081", "Si -0.015 0.574 0.437", "N 1.290 1.677 0.331", "O -1.118 1.071 -0.710", "N 0.180 -1.072 -0.034", "Si -0.251 -1.839 -1.521", "H -0.494 1.441 2.620", "H -1.112 -0.114 2.453", "H 1.650 1.953 -0.581", "H 2.042 1.643 1.017", "H -1.260 2.024 -0.802", "H 0.674 -1.667 0.631", "H -1.722 -1.955 -1.709", "H 0.326 -3.207 -1.509", "H 0.279 -1.109 -2.703"], "the reactants' complex": ["N -0.729 -2.360 -0.270", "Si -0.212 -1.045 0.717", "N -1.674 -0.234 1.158", "O 0.741 0.049 -0.064", "N 0.839 -1.579 1.968", "Si 2.458 -1.077 2.316", "O 1.042 2.694 0.914", "F -0.086 1.027 -2.302", "O -0.160 -1.559 -3.040", "O 0.159 3.540 -1.628", "O -2.615 0.854 -1.368", "H -0.253 -3.256 -0.179", "H -1.727 -2.507 -0.412", "H -2.417 -0.799 1.571", "H -1.576 0.625 1.701", "H 0.430 0.425 -0.939", "H 0.459 -2.280 2.606", "H 3.392 -1.354 1.194", "H 2.554 0.376 2.616", "H 2.914 -1.836 3.508", "H 1.002 1.737 0.711", "H 0.726 3.104 0.078", "H -0.333 -1.909 -2.135", "H -0.117 -0.586 -2.890", "H 0.038 2.601 -1.934", "H -0.734 3.916 -1.614", "H -1.733 0.954 -1.796", "H -2.389 0.479 -0.484"], "saddle 1": ["N 1.216 2.199 0.249", "Si 0.446 0.491 -0.199", "N 1.955 -0.298 -0.447", "O -0.414 0.244 1.126", "N -0.377 1.052 -1.614", "Si -0.818 0.253 -3.077", "O -2.605 -1.123 0.720", "F 1.232 -3.215 0.127", "O -0.362 -1.625 -0.995", "O 0.529 -2.023 2.379", "O -0.294 1.792 3.254", "H 1.749 2.157 1.124", "H 1.851 2.562 -0.472", "H 0.182 -1.184 1.984", "H 1.995 -1.310 -0.322", "H -0.340 1.189 2.450", "H -0.638 2.038 -1.598", "H -1.105 1.333 -4.064", "H -2.047 -0.579 -3.002", "H 0.275 -0.584 -3.631", "H -3.246 -0.552 0.273", "H -1.226 -1.690 -0.543", "H 0.231 -2.327 -0.568", "H -1.815 -0.528 0.921", "H 2.792 0.134 -0.058", "H 0.825 -2.536 1.582", "H -0.486 1.216 4.007", "H 0.495 2.915 0.392"], "intermediate 1": ["N 1.223 2.103 0.273", "Si 0.460 0.315 -0.223", "N 2.068 -0.296 -0.428", "O -0.354 0.180 1.171", "N -0.351 1.033 -1.594", "Si -0.941 0.285 -3.028", "O -2.512 -1.171 0.656", "F 1.044 -3.278 0.011", "O -0.186 -1.418 -0.879", "O 0.525 -2.098 2.396", "O -0.450 1.934 3.088", "H 1.760 2.044 1.144", "H 1.845 2.503 -0.436", "H 0.199 -1.242 2.009", "H 2.222 -1.302 -0.413", "H -0.412 1.245 2.346", "H -0.404 2.050 -1.615", "H -1.336 1.384 -3.953", "H -2.145 -0.566 -2.828", "H 0.071 -0.548 -3.731", "H -3.168 -0.580 0.257", "H -1.105 -1.538 -0.550", "H 0.356 -2.267 -0.514", "H -1.747 -0.569 0.944", "H 2.859 0.183 -0.007", "H 0.758 -2.625 1.597", "H -0.766 1.448 3.863", "H 0.485 2.792 0.444"], "saddle 2": ["N 0.645 -1.812 -1.929", "Si 0.045 -0.691 -0.381", "N -0.088 -2.119 0.574", "O -0.593 0.349 1.074", "N -1.292 -0.088 -1.329", "Si -2.480 1.064 -0.855", "O 1.227 0.310 3.904", "F -1.151 -0.731 3.139", "O 1.455 0.146 -0.447", "O 1.693 1.595 1.472", "O 1.781 1.503 -2.710", "H 1.497 -2.327 -1.691", "H 0.883 -1.226 -2.735", "H -0.481 -2.105 1.512", "H -0.041 -2.502 -2.252", "H -0.893 -0.138 1.980", "H -1.394 -0.425 -2.284", "H -3.352 0.626 0.267", "H -3.367 1.265 -2.037", "H -1.932 2.398 -0.495", "H 0.355 -0.101 3.695", "H -0.042 -3.059 0.192", "H 1.658 0.919 0.483", "H 1.448 0.822 3.092", "H 0.118 1.000 1.341", "H 1.759 2.528 1.225", "H 1.651 0.998 -1.853", "H 0.892 1.801 -2.952"], "intermediate 2": ["N 0.157 1.034 0.097", "Si -0.619 -0.715 -0.701", "N 1.004 -1.001 -1.302", "O -0.999 -1.202 0.858", "N -1.763 0.284 -1.563", "Si -2.909 -0.306 -2.705", "O 2.956 2.986 1.643", "F 2.058 0.625 2.270", "O -1.220 -2.195 -1.405", "O 2.627 -1.629 0.972", "O -0.316 0.211 3.178", "H 0.539 1.649 -0.627", "H -0.560 1.579 0.584", "H 2.463 -0.806 1.494", "H 1.085 -1.730 -2.008", "H -0.777 -0.648 1.637", "H -1.758 1.294 -1.438", "H -3.910 -1.250 -2.139", "H -2.309 -0.963 -3.897", "H -3.666 0.878 -3.202", "H -0.292 -0.425 3.908", "H 2.609 2.084 1.885", "H -1.891 -2.635 -0.867", "H 2.297 3.345 1.031", "H 1.575 -0.205 -1.582", "H 2.065 -1.499 0.166", "H 0.641 0.368 2.930", "H 0.911 0.873 0.784"], "saddle 3": ["N 1.517 1.781 0.916", "Si -0.062 1.189 0.537", "N -0.818 2.818 1.457", "O -0.886 1.703 -0.818", "N 0.600 -0.376 -0.336", "Si 1.863 -1.375 0.374", "O -1.327 -1.903 -0.931", "F 0.301 0.892 -2.939", "O -0.933 0.348 1.691", "O -0.343 -1.574 -3.505", "O -1.491 -2.395 1.643", "H 2.348 1.447 0.437", "H 0.876 -0.077 -1.285", "H -1.840 2.799 1.422", "H -0.561 2.879 2.446", "H -0.081 -0.624 -3.358", "H 1.684 2.697 1.323", "H 3.201 -0.766 0.165", "H 1.613 -1.530 1.824", "H 1.852 -2.713 -0.267", "H -0.489 1.391 -1.687", "H -2.117 -1.355 -1.058", "H -0.525 3.692 1.011", "H -1.004 -0.630 1.655", "H -0.722 -1.823 -2.628", "H -0.371 -1.099 -0.614", "H -0.820 -3.050 1.886", "H -1.466 -2.344 0.637"], "intermediate 3": ["N 0.267 0.776 -2.437", "Si -0.497 0.251 -0.986", "N -2.265 0.450 -1.861", "O -0.887 -1.341 -0.735", "N 1.257 -0.002 -0.071", "Si 2.702 -0.578 -0.933", "O 0.314 -2.083 1.438", "F 0.785 1.962 1.840", "O -1.012 1.341 0.162", "O 0.074 -0.174 3.278", "O -2.520 0.285 2.293", "H -0.268 1.119 -3.231", "H 1.447 0.831 0.518", "H -3.010 0.194 -1.208", "H -2.376 -0.157 -2.679", "H 0.222 -0.934 2.639", "H 1.201 1.175 -2.449", "H 3.735 -0.941 0.066", "H 2.325 -1.767 -1.725", "H 3.215 0.501 -1.805", "H -0.434 -1.770 0.066", "H 0.967 -2.796 1.485", "H -2.459 1.408 -2.168", "H -0.328 1.650 0.837", "H 0.386 0.630 2.789", "H 1.020 -0.763 0.634", "H -1.692 0.073 2.784", "H -2.164 0.660 1.459"], "saddle 4": ["N 0.271 0.771 -2.426", "Si -0.498 0.215 -0.981", "N -2.273 0.418 -1.846", "O -0.799 -1.356 -0.693", "N 1.338 0.045 -0.066", "Si 2.749 -0.569 -0.959", "O 0.100 -2.164 1.405", "F 0.768 1.974 1.874", "O -0.993 1.326 0.162", "O 0.070 -0.176 3.268", "O -2.541 0.322 2.270", "H -0.275 1.112 -3.212", "H 1.536 0.909 0.468", "H -3.009 0.135 -1.192", "H -2.377 -0.178 -2.672", "H 0.158 -0.929 2.627", "H 1.174 1.237 -2.408", "H 3.816 -0.931 0.005", "H 2.336 -1.765 -1.719", "H 3.239 0.498 -1.858", "H -0.359 -1.812 0.313", "H 0.767 -2.852 1.272", "H -2.488 1.377 -2.136", "H -0.312 1.635 0.839", "H 0.378 0.627 2.770", "H 1.109 -0.650 0.669", "H -1.733 0.096 2.783", "H -2.152 0.685 1.443"], "intermediate 4": ["N -2.098 0.882 0.855", "Si -0.451 0.367 0.741", "N -0.166 1.008 2.612", "O -0.093 -1.177 1.294", "N -0.872 -0.399 -1.133", "Si -0.629 0.796 -2.434", "O 2.711 -0.403 -0.699", "F 0.972 -2.471 -0.752", "O 0.757 1.235 0.135", "O -0.148 -4.687 -1.478", "O 1.578 3.480 1.116", "H -2.735 0.890 0.065", "H -1.804 -0.825 -1.166", "H -0.292 2.020 2.710", "H -0.776 0.558 3.301", "H -0.688 -4.969 -0.725", "H -2.417 1.519 1.580", "H -1.168 2.108 -2.024", "H 0.799 0.862 -2.791", "H -1.395 0.332 -3.620", "H 0.298 -1.771 0.607", "H 2.186 -1.233 -0.772", "H 0.796 0.808 2.895", "H 2.024 0.259 -0.395", "H 0.282 -3.837 -1.178", "H -0.209 -1.192 -1.240", "H 1.261 2.583 0.750", "H 2.279 3.258 1.746"], "saddle 5": ["N -1.934 0.065 0.589", "Si -0.341 -0.597 0.542", "N -0.087 -0.308 2.432", "O -0.213 -2.240 0.705", "N -0.891 -1.091 -1.738", "Si -0.490 0.232 -2.814", "O 2.669 -1.536 -1.144", "F 0.758 -3.366 -1.384", "O 0.937 0.190 -0.001", "O -0.098 2.614 2.826", "O 1.064 2.726 0.371", "H -2.448 0.286 -0.257", "H -1.867 -1.394 -1.786", "H -0.127 0.699 2.678", "H -0.770 -0.797 3.018", "H 0.319 2.743 1.933", "H -2.183 0.714 1.332", "H -0.934 1.515 -2.224", "H 0.967 0.244 -3.058", "H -1.179 0.088 -4.127", "H 0.148 -2.738 -0.087", "H 2.083 -0.846 -0.725", "H 0.837 -0.646 2.715", "H 2.037 -2.285 -1.292", "H -0.988 2.988 2.743", "H -0.309 -1.934 -1.872", "H 1.039 1.715 0.202", "H 2.003 2.958 0.424"], "the products' complex": ["N 3.201 1.041 -0.784", "Si 1.700 0.309 -0.426", "N 1.532 0.393 1.290", "O 1.802 -1.187 -1.102", "N -0.576 -2.625 -0.938", "Si -1.084 -2.768 0.721", "O -2.016 -0.130 -2.001", "F -1.055 2.747 0.126", "O 0.343 0.993 -1.060", "O -3.002 1.052 0.383", "O 0.877 3.159 1.884", "H 3.406 1.969 -0.420", "H 3.619 0.917 -1.704", "H 2.302 0.025 1.849", "H 0.649 0.082 1.693", "H 0.968 -1.739 -1.069", "H -0.445 -3.505 -1.443", "H -0.053 -3.536 1.460", "H -1.187 -1.395 1.272", "H -2.395 -3.447 0.912", "H -1.166 -2.001 -1.502", "H -2.514 0.193 -1.218", "H -0.159 1.722 -0.574", "H -1.110 0.203 -1.811", "H -2.732 0.431 1.077", "H -2.261 1.723 0.338", "H 1.253 2.254 1.782", "H 0.104 3.119 1.265"]}, "run_times": ["search by a learned potential (OrbMol-v2) plus a model of solvation (28 atoms): 592 s on 32 vCPUs (Intel Xeon).", "convergence of saddles, with the descents to their ends, by B3LYP-D4 in C-PCM water, in PySCF, 18 runs (28 atoms): 305 to 1,958 s each on 8 vCPUs (AMD EPYC, Intel Xeon).", "relaxation of the lowest candidates by B3LYP-D4 in C-PCM water, in PySCF, 7 runs (28 atoms): 392 to 674 s each on 8 vCPUs (AMD EPYC, Intel Xeon).", "vibrations by B3LYP-D4 in C-PCM water, in PySCF, 12 runs (15 to 28 atoms): 123 to 1,238 s each on 16 vCPUs (AMD EPYC, Intel Xeon).", "search by a learned potential (OrbMol-v2) plus a model of solvation, 3 runs (11 to 15 atoms): 59 to 417 s each on 16 vCPUs (AMD EPYC, Intel Xeon).", "relaxation of the lowest candidates by B3LYP-D4 in C-PCM water, in PySCF, 5 runs (3 to 15 atoms): 17 to 186 s each on 4 vCPUs (AMD EPYC).", "vibrations by B3LYP-D4 in C-PCM water, in PySCF, 4 runs (3 to 13 atoms): 7 to 176 s each on 4 vCPUs (AMD EPYC).", "search by a learned potential (OrbMol-v2) plus a model of solvation, 2 runs (3 to 7 atoms): 10 to 22 s each on 4 vCPUs (AMD EPYC).", "def2-TZVPD single points in PySCF, in four functionals in SMD water, and in ωB97M-V also in C-PCM and a vacuum, 16 runs (3 to 28 atoms): 18 to 1,180 s each on 4 vCPUs (AMD EPYC, Intel Xeon)."]}